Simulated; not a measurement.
{"formula": "La2Pt3Sn5", "space_group": "Cmc2_1", "property": "electric field gradients and quadrupole couplings", "method": {"name": "r²SCAN", "program": "dft", "known_error": "These runs use's own PAW data, which differ from the ground state's."}, "notes": ["The gradients are for atoms at rest. Vzz is the tensor's principal value of largest size. A coupling is the size of eQVzz/h, for the isotope's tabulated quadrupole moment Q (Stone, IAEA, INDC(NDS)-0833, 2021). A site's number counts its element's sites in the structure's order.", "Spin–orbit coupling is left out, which can move the gradients at and beside Pt and Sn. In our tests it moved some heavy elements' by next to nothing, and Bi's in Bi₂Se₃ by over half.", "The remaining notes are on the crystal's structure and ground state.", "r²SCAN puts grey tin, the reference for Sn, about 0.1 eV per atom too far below white tin, the metal (against the real difference in Mehl et al., arXiv:2010.07168). So a metal's formation energy can be about 0.1 eV too high for each Sn atom, as our fit to measured intermetallics also finds, with a wide scatter. That changes its energy above the hull only where elemental Sn is a competing phase."], "caution": "Some of these results are doubtful; see the notes after them.", "values": {"sites": {"La1": {"Vzz_1e21_V_per_m2": 3.68, "asymmetry": 0.53, "isotope": "139La", "quadrupole_coupling_size_MHz": 18.3, "highest_NQR_line_MHz": 3.82}, "La2": {"Vzz_1e21_V_per_m2": 6.57, "asymmetry": 0.46, "isotope": "139La", "quadrupole_coupling_size_MHz": 32.7, "highest_NQR_line_MHz": 6.86}, "Pt1": {"Vzz_1e21_V_per_m2": -3.7, "asymmetry": 0.82, "Vzz_axis": "along a"}, "Pt2": {"Vzz_1e21_V_per_m2": -2.01, "asymmetry": 0.91, "Vzz_axis": "at 16° to its shortest bond (to Sn)"}, "Pt3": {"Vzz_1e21_V_per_m2": -11.7, "asymmetry": 0.75, "Vzz_axis": "along a"}, "Sn1": {"Vzz_1e21_V_per_m2": 23.7, "asymmetry": 0.34}, "Sn2": {"Vzz_1e21_V_per_m2": -9.53, "asymmetry": 0.29}, "Sn3": {"Vzz_1e21_V_per_m2": 11.4, "asymmetry": 0.3}, "Sn4": {"Vzz_1e21_V_per_m2": -12.8, "asymmetry": 0.35}, "Sn5": {"Vzz_1e21_V_per_m2": -4.27, "asymmetry": 0.45}}}, "structure": {"cell": {"a": 4.633, "b": 26.778, "c": 7.433}, "sites": [["La", "4a", 0, 0.0238, 0], ["La", "4a", 0, 0.3276, 0.0124], ["Pt", "4a", 0, 0.1059, 0.7407], ["Pt", "4a", 0, 0.2778, 0.5341], ["Pt", "4a", 0, 0.4473, 0.7824], ["Sn", "4a", 0, 0.0971, 0.3692], ["Sn", "4a", 0, 0.2045, 0.8177], ["Sn", "4a", 0, 0.2114, 0.2355], ["Sn", "4a", 0, 0.3793, 0.4917], ["Sn", "4a", 0, 0.4508, 0.1621]], "relaxed_in": "r²SCAN", "starting_structure": "a calculated one from the Alexandria database"}, "ground_state": {"method": "r²SCAN", "program": "dft", "energy_above_hull_meV_per_atom": 30, "magnetic_order": "none"}, "notes_on_the_results": {"notes": ["At Pt2, a coarser mesh of k-points changes the gradient by 7%.", "By Löwdin's projections in the DFT code, Pt1's d orbitals hold 9.00 electrons, and dxy + dx²−y² − (dxz + dyz)/2 − dz² is −0.05, with z along the axis of Vzz; Pt2's d orbitals hold 9.03 electrons, and dxy + dx²−y² − (dxz + dyz)/2 − dz² is −0.01, with z along the axis of Vzz; Pt3's d orbitals hold 9.01 electrons, and dxy + dx²−y² − (dxz + dyz)/2 − dz² is +0.02, with z along the axis of Vzz. These counts move charge from anions to cations, so they compare only between sites with like neighbours, and to about 0.03 electron. A positive imbalance makes Vzz more positive, but uneven p orbitals, which aren't counted, often outweigh it.", "The gradient at Pt1, Pt2 and Pt3 is what is left of large parts that cancel.", "At La1, La2, Sn1, Sn2, Sn3, Sn4 and Sn5, a coarser mesh of k-points may change the gradient by up to a quarter, or by 0.04 × 10²¹ V/m² where it is small.", "We haven't compared a gradient at Pt1, Pt2 and Pt3 with measurement, so the known error doesn't cover it.", "Where the asymmetry is near 1, Vzz's sign and axis say little."]}, "run_times": {"this_property": ["r²SCAN single point with electric field gradients (20 atoms, 450 k-points): 38 s on 16 vCPUs (AMD EPYC).", "r²SCAN single point with electric field gradients on a coarser k-mesh as a check (20 atoms, 288 k-points): 1.7 min on 16 vCPUs (Intel Xeon).", "r²SCAN single point (20 atoms, 288 k-points): 57 s on 16 vCPUs (AMD EPYC).", "Together these used 53 vCPU-minutes."]}}